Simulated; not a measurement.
{"formula": "Y6CuSb2", "space_group": "P-62m", "property": "electric field gradients and quadrupole couplings", "method": {"name": "r²SCAN+rVV10", "program": "dft", "known_error": "In our tests on 74 crystals, none a known magnet or with a U, 83 quadrupole couplings lay typically 10% from the measured ones, but small ones can be far off, and in four salts with nearly degenerate d orbitals Fe's Mössbauer splittings were mostly 1.6 to 3 times too large."}, "notes": ["The gradients are for atoms at rest. Vzz is the tensor's principal value of largest size. A coupling is the size of eQVzz/h, for the isotope's tabulated quadrupole moment Q (Stone, IAEA, INDC(NDS)-0833, 2021). A site's number counts its element's sites in the structure's order.", "Spin–orbit coupling is left out, which can move the gradients at and beside Sb. In our tests it moved some heavy elements' by next to nothing, and Bi's in Bi₂Se₃ by over half.", "The gradients are those of the magnetic state, whose order, uneven filling of the orbitals or slight distortion can give a site a gradient or an asymmetry that the structure's symmetry forbids. Where it makes a site's atoms differ, the largest is given. An NQR line leaves out the hyperfine field of that order, which would split it.", "The remaining notes are on the crystal's structure and ground state.", "r²SCAN+rVV10 can give a metal moments that are too large, or that the real one lacks, and can choose the wrong order."], "caution": "Some of these results are doubtful; see the notes after them.", "values": {"sites": {"Y1": {"Vzz_1e21_V_per_m2": -2.1, "asymmetry": 0.48}, "Y2": {"Vzz_1e21_V_per_m2": 2.69, "asymmetry": 0.05}, "Cu": {"Vzz_1e21_V_per_m2": 3.02, "asymmetry": 0.0, "Vzz_axis": "along c", "isotope": "63Cu", "quadrupole_coupling_size_MHz": 16.1, "highest_NQR_line_MHz": 8.03}, "Sb": {"Vzz_1e21_V_per_m2": -2.75, "asymmetry": 0.0, "isotope": "121Sb", "quadrupole_coupling_size_MHz": 36.1, "highest_NQR_line_MHz": 10.8}}}, "structure": {"cell": {"a": 8.262, "c": 4.138}, "sites": [["Y", "3f", 0.4084, 0, 0], ["Y", "3g", 0.7591, 0, 0.5], ["Cu", "1a", 0, 0, 0], ["Sb", "2d", "1/3", "2/3", 0.5]], "relaxed_in": "r²SCAN+rVV10", "starting_structure": "a calculated one from the Alexandria database"}, "ground_state": {"method": "r²SCAN+rVV10", "program": "dft", "energy_above_hull_meV_per_atom": 0, "magnetic_order": "ferromagnetic"}, "notes_on_the_results": {"notes": ["By Löwdin's projections, Cu's d orbitals hold 9.64 electrons, and dxy + dx²−y² − (dxz + dyz)/2 − dz² is +0.04, with z along the axis of Vzz. These counts move charge from anions to cations, so they compare only between sites with like neighbours, and to about 0.03 electron. A positive imbalance makes Vzz more positive, but uneven p orbitals, which aren't counted, often outweigh it.", "At Y1, Y2 and Sb, a coarser mesh of k-points may change the gradient by up to a quarter, or by 0.04 × 10²¹ V/m² where it is small."]}, "run_times": {"this_property": ["r²SCAN+rVV10 single point with electric field gradients, 2 runs (9 atoms, spin-polarised): 76 s (960 k-points) and 2.1 min (2,000 k-points) on 16 vCPUs (AMD EPYC).", "r²SCAN+rVV10 single point (9 atoms, 432 k-points, spin-polarised): 50 s on 16 vCPUs (AMD EPYC).", "Together these used 67 vCPU-minutes."]}}